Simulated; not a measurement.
{"title": "NH₂* → NH₂(g), at a surface C atom on otherwise H-covered diamond(110)", "sort": "desorption of a radical", "process": "epitaxy on diamond from the vapour, or its doping, pretreatment or contamination", "equation": "NH₂* → NH₂(g)", "surface": "H-covered diamond(110): unreconstructed. Each dangling bond bears H, except at the reacting site. The site is two bonded surface atoms (C and C), of which the first bears NH₂ and the second H. The step takes place at the first of those two atoms. In the equation, * marks a group on the surface.", "series": [{"series": "desorption of a radical, as the reaction changes (crystal: diamond; face: (110); cover of the other sites: H; other atom's group: H; at a surface C atom)", "what_changes": "the reaction", "here": "NH₂* → NH₂(g)"}, {"series": "desorption of a radical, as the face changes (reaction: NH₂* → NH₂(g); crystal: diamond; cover of the other sites: H; other atom's group: H; at a surface C atom)", "what_changes": "the face", "here": "(110)"}], "method": {"slab": "The slab has 4 atomic layers, and was built at the bulk's r²SCAN+rVV10 lattice constants. Its lowest layer is held, as is the underside's ending of H. The top's reconstruction and cover were chosen, and weren't tested against others. For this record DFT relaxed all but the 48 held atoms of the slab's 146 (C₉₆H₄₉N), in a periodic cell of 10.06 by 10.67 Å at 90° (1.07 nm²) that is 20 Å high.", "dft": "Plane-wave PAW DFT in our DFT code, with a cutoff of 510 eV (around which the plane waves fade out), a 2×2 mesh of k-points shifted from Γ by 0.5 and 0.5 of a step, Gaussian smearing of 0.02 eV and a dipole correction. Each gas is one molecule in a box, at the same cutoff. Structures were converged on r²SCAN+rVV10's own forces, to 0.03 eV/Å unless a doubt says otherwise, by our optimiser, in which a learned potential only chooses the next point. Each energy is then a single point with a search for lower electronic states, magnetic ones included. The values in HSE06-D3(BJ), rev-vdW-DF2, RPBE and ωB97M-V are such single points on r²SCAN+rVV10's structures, and not those methods' own minima or saddles. RPBE has no dispersion term, so can put a state that dispersion binds, as it does a large adsorbed molecule, far too high.", "search": "Where a state's sites or forms were searched, that was done with the potential PET-MAD (PET-MAD-S 1.6, learned from r²SCAN without spin), with D3(BJ) added. DFT relaxed the lowest few, and its lowest is given, passing over any that were seen to have split or swapped atoms. A lower form may exist."}, "known_errors": ["Too few measurements were found to check this sort of step. Against the measured barrier to methyl's desorption from GaAs(001), whose face and coverage needn't be ours, r²SCAN+rVV10 was 0.37 eV too low (19% of its size). On the same structures the error was 0.26 eV (13%) in HSE06-D3(BJ), 0.36 eV (18%) in rev-vdW-DF2, 0.74 eV (38%) in RPBE.", "On our structures, mostly of non-metals, VASP's single points repeated 133 of r²SCAN+rVV10's barriers to 0.008 eV on average (1% of their mean size), and 159 reaction energies to 0.012 eV (1%). A finer k-mesh moved such values by under 0.01 eV on average (under 1%), and by 0.17 eV at most.", "Energies are electronic ones, extrapolated to no smearing, with no zero-point, thermal or entropy terms and no spin–orbit coupling. They hold for this slab and coverage, and the slab's size wasn't varied for this case."], "values": [{"quantity": "desorption energy", "definition": "The energy that it takes to break the C–N bond and carry the radical to the gas, with the surface relaxed before and after. No path between the two was calculated.", "eV": {"r²SCAN+rVV10": 3.0, "HSE06-D3(BJ)": 3.21, "rev-vdW-DF2": 3.26, "RPBE": 2.47, "ωB97M-V": 3.43}, "agreement": "The slab's 4 methods with dispersion agree on the sign, and span 0.43 eV, or 14% of r²SCAN+rVV10's value. RPBE, without dispersion, has the same sign as r²SCAN+rVV10."}], "states": {"about": "All of these are r²SCAN+rVV10's, unless a key names another method. An atom's number is its place in the cell, and a bonded neighbour is any atom within about 1.3 times the sum of the covalent radii, which at a saddle can be a mere contact. Atoms' moments are Hirshfeld's. A slab's gap and edges are those of the whole thin slab at its k-points, surface states and underside included, so they aren't the material's own. Those points omit Γ, so they can overstate even the slab's gap, and serve only to compare states. Where a molecule has no bound empty level, its LUMO is a state of its box. The dipole is the whole cell's, and is positive where its positive end is on top.", "each": [{"state": "the surface before", "formula": "C₉₆H₄₉N", "forms_relaxed_by_dft": 2, "bonded_neighbours_Å": {"C11": "N144 1.50, C6 1.52, C7 1.52, C35 1.58", "N144": "H145 1.01, H146 1.01, C11 1.50"}, "bader_charges_e": {"C11": 0.31, "N144": -1.02}, "gap_eV": {"r²SCAN+rVV10": 3.32, "HSE06-D3(BJ)": 3.8}, "band_edges_from_the_vacuum_eV": {"r²SCAN+rVV10": {"highest_filled": -3.95, "lowest_empty": -0.63}, "HSE06-D3(BJ)": {"highest_filled": -4.44, "lowest_empty": -0.64}}, "dipole_e_Å": 0.01, "positions_Å": "C6 3.76 2.66 10.61; C7 6.30 2.66 10.61; C11 5.03 3.50 10.70; C35 5.03 4.46 9.43; N144 5.04 4.11 12.06; H145 4.20 3.84 12.55; H146 5.80 3.71 12.59"}, {"state": "the surface after", "formula": "C₉₆H₄₇", "forms_relaxed_by_dft": 2, "bonded_neighbours_Å": {"C11": "C6 1.49, C7 1.49, C35 1.49"}, "bader_charges_e": {"C11": -0.08}, "moments_muB": {"cell": 1.0, "C11": 0.58}, "gap_eV": {"r²SCAN+rVV10": 2.33, "HSE06-D3(BJ)": 3.05}, "band_edges_from_the_vacuum_eV": {"r²SCAN+rVV10": {"highest_filled": -3.56, "lowest_empty": -1.23}, "HSE06-D3(BJ)": {"highest_filled": -4.0, "lowest_empty": -0.95}}, "dipole_e_Å": -0.08, "positions_Å": "C6 3.78 2.71 10.63; C7 6.28 2.71 10.63; C11 5.03 3.51 10.53; C35 5.03 4.46 9.38"}, {"state": "NH₂ in the gas", "formula": "NH₂", "bonded_neighbours_Å": {"N1": "H3 1.03, H2 1.03"}, "bader_charges_e": {"N1": -0.67}, "moments_muB": {"molecule": 1.0, "N1": 0.9}, "homo_lumo_gap_eV": {"r²SCAN+rVV10": 3.94, "HSE06-D3(BJ)": 5.17}}]}, "run_times": ["relaxations with the learned potential PET-MAD and D3(BJ), 2 runs (143 to 146 atoms): 40 to 50 s each on 8 vCPUs (Intel Xeon).", "r²SCAN+rVV10 relaxation in our DFT code, with the learned potential PET-MAD choosing the steps, 4 runs (143 to 146 atoms): 47 to 287 s each on 16 vCPUs (AMD EPYC, Intel Xeon).", "r²SCAN+rVV10 single point in our DFT code, with a search for lower electronic states, 4 runs (143 to 146 atoms): 63 to 185 s each on 16 vCPUs (AMD EPYC, AMD EPYC 9755, Intel Xeon).", "rev-vdW-DF2 single point in our DFT code, with a search for lower electronic states, 2 runs (143 to 146 atoms): 92 to 109 s each on 16 vCPUs (AMD EPYC 9755, Intel Xeon).", "RPBE single point in our DFT code, with a search for lower electronic states, 2 runs (143 to 146 atoms): 74 to 77 s each on 16 vCPUs (AMD EPYC 9755, Intel Xeon).", "HSE06-D3(BJ) single point in our DFT code, with a search for lower electronic states, 2 runs (143 to 146 atoms): 16 to 19 s each on one H100.", "ωB97M-V single point in our DFT code, with a search for lower electronic states, 2 runs (143 to 146 atoms): 31 to 32 s each on one H100.", "r²SCAN+rVV10 relaxation of a molecule in our DFT code, with the learned potential PET-MAD choosing the steps (3 atoms): 79 s on 8 vCPUs (Intel Xeon).", "r²SCAN+rVV10 single point of a molecule in our DFT code, with a search for lower electronic states (3 atoms): 37 s on 8 vCPUs (Intel Xeon).", "rev-vdW-DF2 single point of a molecule in our DFT code, with a search for lower electronic states (3 atoms): 15 s on 8 vCPUs (AMD EPYC).", "RPBE single point of a molecule in our DFT code, with a search for lower electronic states (3 atoms): 31 s on 8 vCPUs (Intel Xeon).", "HSE06-D3(BJ) single point of a molecule in our DFT code, with a search for lower electronic states (3 atoms): 20 s on 8 vCPUs (Intel Xeon).", "ωB97M-V single point of a molecule in our DFT code, with a search for lower electronic states (3 atoms): 83 s on 8 vCPUs (Intel Xeon)."]}